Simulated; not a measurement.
{"formula": "BaHf(PO4)2", "space_group": "P-3m1", "property": "point defect", "of": {"defect": "F on O's site", "site": ["O", "2d", "1/3", "2/3", 0.0559]}, "method": {"name": "r²SCAN supercell at one k-point, searched from several starting structures in PBEsol, corrected for its size, and set against HSE06's band edges", "program": "VASP 6.6.1, with our DFT code for the band edges and the permittivity, and pydefect 0.10.1 for the correction"}, "notes": ["Charges from +1 to −1 were calculated, in a supercell of 96 atoms whose images lie 10.5 Å apart. There, at one mean-value k-point, away from Γ, VASP relaxed twelve defect structures with PBEsol, and then, with r²SCAN, the best at each charge that the defect held. A relaxation stops, often at its first step in the second functional, once it is predicted to gain under 4 meV more in the first or 8 meV in the second, and that gain is counted. One that runs out of steps may have up to 50 meV left. The size correction (after Kumagai and Oba) uses a static permittivity of 8.9 to 13.9 by axis. Of two sites it is on the one that is lowest at a charge of +1, by 0.83 eV in PBEsol. Its other charges were started only there, and on another site its levels may differ.", "The remaining notes are on the crystal's structure and ground state.", "The gap in r²SCAN is typically 20 to 30% too narrow, by our tests."], "caution": "Some of these results are doubtful; see the notes after them.", "values": {"host_band_gap_eV": 6.26, "stable_charges": [1, -1], "transition_levels": [{"charges": "+1/-1", "above_valence_band_eV": 4.48, "below_conduction_band_eV": 1.78}], "formation_energy_with_fermi_level_at_valence_band_top_eV": {"+1": -3.08, "-1": 5.89}, "formation_energy_with_fermi_level_in_mid_gap_eV": 0.05, "growth_for_these_energies": {"favours_the_defect": "most", "chemical_potentials_from_elements_at_0_K_eV": {"F": -3.98, "O": -3.4}, "in_equilibrium_with": ["elemental P", "solid BaHf₄(PO₄)₆ (structure by analogy)", "solid Ba₂HfF₈ (structure by analogy)", "solid Ba₂P₂O₇ from the Materials Project"]}}, "structure": {"cell": {"a": 5.263, "c": 7.517}, "sites": [["Ba", "1a", 0, 0, 0], ["Hf", "1b", 0, 0, 0.5], ["P", "2d", "1/3", "2/3", 0.256], ["O", "2d", "1/3", "2/3", 0.0559], ["O", "6i", 0.1752, 0.8248, 0.3292]], "relaxed_in": "r²SCAN", "starting_structure": "a calculated one from the Materials Cloud three-dimensional crystals database, as copied in the data set Massive Atomic Diversity"}, "ground_state": {"method": "r²SCAN", "program": "our DFT code", "energy_above_hull_meV_per_atom": 8, "magnetic_order": "none"}, "notes_on_the_results": {"notes": ["The perfect crystal gains by a distortion that a defect or a carrier set off in another calculation, so it is probably unstable at 0 K, and these numbers are for the undistorted form.", "Aligned by the mean electrostatic potential, HSE06's valence-band top lies 0.80 eV below r²SCAN's, and its conduction-band bottom 0.38 eV above r²SCAN's, whose gap is 5.08 eV with the supercell's settings. These values leave out spin–orbit coupling, which narrows the ground state's gap by 0.02 eV. Unless it is said below, a deep level stays put while those edges move, so its depth changes by that edge's shift.", "The level (+1/−1) takes more than one electron at once (negative U), and there the charge 0 lies 0.98 eV higher with its electron self-trapped (and its self-interaction taken out).", "At a charge of +1, it has 1 P at 1.58 Å, where O had 1 P at 1.50 Å. At a charge of −1, it has 3 Ba at 2.70 Å and 6 O at 2.96 to 3.20 Å, where O had 1 P at 1.50 Å and 6 O at 2.51 to 3.15 Å (of which 1 P is now 3.55 Å away), and lies 0.8 Å off the site, and one P atom has moved 1.3 Å away from the defect's site.", "These further numbers aren't settled. The distortion that traps the electron costs 1.19 eV, so that its light would peak at 4.27 eV.", "With the Fermi level at the valence-band top, the formation energy is 2.38 eV at a charge of 0. By these runs that charge is never stable.", "F₂ and O₂ are taken as no richer than at 1000 K and 1 bar, and all else is at 0 K. With the Fermi level less than 3.08 eV above the valence-band top, or less than 0.38 eV below the conduction-band bottom, its energy is below zero, so it would form until it had pushed the Fermi level back.", "Only the nearest neighbours are listed, so longer bonds may be left out. HSE06 often makes so wide a gap too narrow, by a few tenths of an eV or, in the widest, by over 2 eV, so levels may lie further from one edge or both than is given, and one just inside the true gap may be missed. The edges' error also passes into the formation energies of charged states, and of those with a shallow or localised carrier.", "The remaining notes are on the crystal's structure and ground state.", "The crystal lies 8 meV per atom above another structure of this formula, one from the Materials Project in space group C2/m."], "on_the_method": {"known_error": "Twenty donors' levels were 0.15 eV from measured ones on average, but the seven deeper than 0.1 eV were 0.4 off and the worst 1.4; formation energies were 0.5 eV off for Schottky and Frenkel pairs, nearly all in halides, and a like calculation of neutral oxygen vacancies was 0.8 eV off."}}, "run_times": {"this_property": ["Our DFT code, r²SCAN single point (12 atoms, 75 k-points): 4 s on 4 vCPUs (AMD EPYC).", "Our DFT code, HSE06 single point with band energies (12 atoms, 36 k-points, bands at 1 k-point): 23 s on 16 vCPUs (AMD EPYC).", "Our DFT code, r²SCAN single point with band energies (12 atoms, 144 k-points, bands at 4 k-points): 5 s on 4 vCPUs (AMD EPYC).", "Our DFT code, r²SCAN DFPT Γ-point phonons, permittivity and Born charges with their ground state (12 atoms, 75 k-points, further k-points of its own for the field's response): 17 s on 16 vCPUs (AMD EPYC).", "pydefect, finite-size charge corrections, 15 runs: 2 to 4 s each on 4 vCPUs, summing to 42 s.", "Its runs, timed or not, include those on the perfect crystal, and any on an element, but not those behind its hull of competing phases."]}}